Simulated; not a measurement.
{"formula": "BaZnBi2", "space_group": "I4/mmm", "property": "surface energy and work function", "of": {"face": "(1 0 1)", "termination": "half a plane of Bi, with Bi at 0.82 Å and Zn at 1.13 Å beneath it as cut"}, "method": {"name": "r²SCAN+rVV10 on a slab", "program": "dft", "known_error": "In our r²SCAN tests, work functions were 0.2 eV too low on average and up to 0.7 (37 faces of 16 crystals), and five elements' mean surface energies within 21% of measurement; compounds' are untested."}, "notes": ["The surface stress is rough: in our test on one face of a metal, it went from 0.8 to 1.9 N/m with the mesh and the thickness.", "The cut leaves half of one plane on each side, and a face that ends in a whole plane can have very different values.", "The slab is bare and stoichiometric. A learned potential (PET-OMat) chose its cut and starting positions, from which r²SCAN+rVV10 relaxed it, with its middle held. A reconstruction may have been missed, and no other thickness was tried.", "The values leave out spin–orbit coupling."], "structure": {"cell": {"a": 4.608, "c": 23.812}, "sites": [["Ba", "4e", 0, 0, 0.1196], ["Zn", "4d", 0, 0.5, 0.25], ["Bi", "4c", 0, 0.5, 0], ["Bi", "4e", 0, 0, 0.3197]], "relaxed_in": "r²SCAN+rVV10", "starting_structure": "a calculated one from the Materials Project", "slab": {"atoms": 48, "thickness_A": 13.6, "surface_cell": {"a": 4.61, "b": 24.25, "gamma": 90.0}}}, "values": {"surface_energy_J_per_m2": 0.58, "work_function_eV": 3.75, "tensile_surface_stress_averaged_over_directions_N_per_m": 0.6, "outer_atoms_move_out_from_slab_middle_A": {"Bi": -0.02}}, "ground_state": {"method": "r²SCAN+rVV10", "program": "dft", "energy_above_hull_meV_per_atom": 1, "magnetic_order": "none"}, "notes_on_the_results": {"notes": ["The cut breaks 10.7 Ba–Bi (3.56 to 3.66 Å), 3.6 Ba–Zn (3.87 Å), 3.6 Bi–Bi (3.26 Å), 3.6 Zn–Bi (2.84 Å) and 3.6 Zn–Zn (3.26 Å) bonds per nm², for the two new faces together.", "Another cut of this face gives 0.56 J/m², as the mean of its two sides."]}, "run_times": {"this_property": ["The learned potential PET-OMat, first guess at the structure, which DFT may not use (8 atoms): 13 s on 4 vCPUs (Intel Xeon).", "The learned potential PET-OMat, screening and relaxations of candidate slabs, 3 runs (at most 112 atoms): from 27 s (1 face) to 4.7 min (14 faces) on 16 vCPUs, summing to 6.1 min.", "r²SCAN+rVV10 relaxation in a fixed cell, 5 runs (cell with vacuum): from 56 s (16 atoms, 32 k-points, 11 steps) to 2.5 min (48 atoms, 16 k-points, 6 steps) on 16 vCPUs (AMD EPYC), summing to 8.0 min.", "r²SCAN+rVV10 single point, 10 runs: from 30 s (16 atoms, 72 k-points, cell with vacuum) to 2.0 min (48 atoms, 24 k-points, cell with vacuum) on 16 vCPUs (AMD EPYC), summing to 9.8 min.", "Together these used 6.4 vCPU-hours.", "These runs were for 5 cuts of its faces together."]}}